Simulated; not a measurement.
{"formula": "K2Zn3AlF12", "space_group": "R-3m", "property": "plasma frequency and Fermi velocity", "method": {"name": "r²SCAN", "program": "The DFT code and BoltzTraP2 26.3.1", "known_error": "In our tests on 28 metals, its plasma frequencies missed the measured ones by 13% in the median and were mostly too high, most of all in the magnets Fe and FeSn, at 1.7 and 2.6 times the measured."}, "notes": ["BoltzTraP2 interpolated the bands from 580 irreducible k-points. The sums over the Fermi surface are at 300 K, without spin–orbit coupling. The plasma frequency is Drude's, unscreened. All electrons are taken to have one mean free path λ, which isn't calculated. Correlations that make electrons heavier are left out.", "These are the figures of the magnetic order that is given, and can change much with that order.", "The remaining notes are on the crystal's structure and ground state.", "Without a U, r²SCAN can turn an insulating oxide or halide with moments into a metal.", "r²SCAN can give a metal moments that are too large, or that the real one lacks, and can choose the wrong order."], "caution": "Some of these results are doubtful; see the notes after them.", "structure": {"cell": {"a": 7.129, "c": 17.664}, "sites": [["K", "6c", 0, 0, 0.3426], ["Zn", "9d", 0.5, 0, 0.5], ["Al", "3a", 0, 0, 0], ["F", "18h", 0.1211, 0.8789, 0.9433], ["F", "18h", 0.1289, 0.8711, 0.198]], "relaxed_in": "r²SCAN", "starting_structure": "a calculated one from the Alexandria database"}, "values": {"plasma_frequency_eV": 0.59, "rms_fermi_velocity_1e5_m_per_s": 1.41, "resistivity_times_mean_free_path_1e-16_ohm_m2": 211, "lowest_plasma_frequency_eV": 0.09, "highest_plasma_frequency_eV": 0.72, "resistivity_times_mean_free_path_along_best_axis_1e-16_ohm_m2": 142, "resistivity_times_mean_free_path_along_worst_axis_1e-16_ohm_m2": null, "spin_polarisation_of_current_percent": -42}, "ground_state": {"method": "r²SCAN", "program": "dft", "energy_above_hull_meV_per_atom": 22, "magnetic_order": "ferromagnetic", "kind_of_order_is_decided_in_this_method": false}, "notes_on_the_results": {"notes": ["The plasma frequency is 0.72 eV in the ab plane and 0.09 along c, with a root mean square of 0.59.", "The resistivity times λ is 142 × 10⁻¹⁶ Ω m² in the ab plane and 10000 along c, with a harmonic mean of 211. A product of over 999 isn't given as a value, since it is only rough, and the k-mesh's noise can make it far too low.", "The mean plasma frequency is 0.32 eV for the majority spin and 0.50 eV for the minority spin, which add in squares. In these sums the two spins have 0.05 and 0.05 states per eV and atom, with root-mean-square velocities of 1.07 and 1.68 × 10⁵ m/s. With one relaxation time, the current's spin polarisation is 42%, in favour of the minority spin.", "A plasma frequency under 0.2 eV may be mostly the k-mesh's noise.", "In this method it has few carriers, whose number rests on a slight overlap of the bands, so these figures are only rough.", "The remaining notes are on the crystal's structure and ground state.", "The crystal's relaxation moved far from the starting structure.", "The magnetic order is undecided, since a rougher run with opposed spins, which are slight within the atomic spheres, ended near or below parallel spins and wasn't followed up."]}, "run_times": {"this_property": ["r²SCAN single point with band energies, 8 runs (18 atoms, 7×7×7 k-mesh, spin-polarised): from 33 s (bands at 85 k-points) to 95 s (bands at 320 k-points) on 16 vCPUs (Intel Xeon), summing to 8.0 min.", "BoltzTraP2, band interpolation and Boltzmann transport, 4 runs (18 atoms, 7 bands): from 3 s (44 irreducible k-points) to 6 s (580 irreducible k-points) on 4 vCPUs (AMD EPYC), summing to 16 s.", "Together these used 2.2 vCPU-hours."]}}